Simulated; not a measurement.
{"material": "amorphous Al₆₃Si₃₇ oxynitride with 22% N", "family": "amorphous high-κ oxides", "design": {"base": "Al", "second": "Si", "second_percent": 37, "third": null, "third_percent": 0, "fourth": null, "fourth_percent": 0, "nitrogen": 22}, "nominal_atomic_percent": {"Al": 25.02, "N": 13.26, "O": 47.02, "Si": 14.69}, "method": "One cell of this glass, which learned potentials quenched from the melt and DFT then relaxed. One cell's values scatter about the glass's. Springs kept the hot anions from pairing. So fast a quench leaves more disorder than a real glass has, and the composition may really crystallise or unmix. VASP then calculated the cells in r²SCAN+rVV10 at one k-point, without spin. A cell counts as relaxed if no force is over 0.15 eV/Å. A learned potential proposes how the ions follow a strain or a field, and directions in which it slides are pinned. That can leave one cell's modulus a fifth too high. The moduli are Voigt's averages, an upper bound. Neighbours are counted within 1.32 times the cation's usual distance to its three nearest anions, and their means are over the cations. The mean bond length averages each kind of bond's median. The formation energy is from the elements' crystals and molecules, whose runs had their own cutoff and k-meshes, with no correction. The electrons' responses are plain r²SCAN's. The spectrum is of independent electrons on a finer mesh, with the empty bands raised by HSE06's shift. Tauc's line is fitted where α is 30,000 to 200,000 per cm, and no gap is given where it ends well below the cells' lowest transitions. The index is at 633 nm, from ε∞ in a finite field, with that spectrum's dispersion.", "check_against_measurements": {"summary": "Against measurements on dense films and bulk glasses of oxides and oxynitrides, this method's mean error, and its root-mean-square error in a change, were: density 1% low and 5% (45 cases); Young's modulus 18% low and 21% (29 cases); index 1% high and 3% (34 cases); dielectric constant κ 3% low and 37% (76 cases); Tauc gap 13% low and 23% (31 cases, and 1 with no value). Over amorphous materials of all sorts, they were 1% high and 2% for 50 bond lengths, and 1% high and 13% for 53 coordination numbers. No formation energy or thermal conductivity was compared.", "properties": {"density": {"bar": "met", "least_change_taken_as_resolved": "12%"}, "Young's modulus": {"bar": "missed, with an error in a change of 21% (23% among films), against a bar of 11% and 64% for predicting no change", "least_change_taken_as_resolved": "26%"}, "refractive index": {"bar": "missed, with an error in a change of 4.1% among films, against a bar of 3.5% and 19% for predicting no change", "least_change_taken_as_resolved": "7%"}, "dielectric constant κ": {"bar": "missed, with an error in a change of 37% (45% among films), against a bar of 15% and 90% for predicting no change", "least_change_taken_as_resolved": "57%"}, "Tauc gap": {"bar": "missed, with an error in a change of 23%, against a bar of 9% and 39% for predicting no change", "least_change_taken_as_resolved": "26%"}, "mean bond length": {"bar": "missed, with an error in a change of 2.7% among films, against a bar of 2% and 22% for predicting no change", "least_change_taken_as_resolved": "4%"}, "mean coordination number": {"bar": "missed, with an error in a change of 13% (15% among films), against a bar of 10% and 69% for predicting no change", "least_change_taken_as_resolved": "17%"}}}, "atoms_in_the_cell": {"Al": 25, "N": 13, "O": 48, "Si": 15}, "density_g_per_cm3": 2.817, "youngs_modulus_gpa": 133.178, "mean_coordination": 4.2, "mean_bond_length_angstrom": 1.76, "formation_energy_ev_per_atom": -2.66, "bulk_modulus_gpa": 102.239, "shear_modulus_gpa": 51.905, "failures": [], "structure_from_the_learned_potential": {"cubic_cell_side_angstrom": 10.643, "positions_angstrom": {"Al": [[0.418, 8.727, 4.582], [5.98, 8.707, 4.513], [5.705, 3.674, 5.638], [7.524, 7.676, 6.662], [10.445, 6.202, 2.818], [1.153, 4.869, 8.144], [5.797, 8.637, 1.272], [0.489, 3.429, 0.114], [9.603, 0.318, 4.271], [6.738, 0.529, 2.817], [6.138, 2.918, 10.157], [0.755, 2.06, 7.81], [4.636, 6.129, 2.933], [10.534, 0.18, 10.067], [0.562, 6.573, 0.1], [2.37, 0.07, 8.269], [8.611, 4.843, 1.351], [9.797, 10.148, 7.168], [1.972, 6.426, 4.207], [7.687, 6.61, 4.123], [5.008, 9.862, 6.749], [8.186, 7.14, 9.881], [0.307, 9.145, 1.958], [5.872, 5.549, 0.268], [3.145, 6.693, 9.403]], "N": [[0.444, 0.358, 8.312], [1.004, 9.997, 0.569], [1.203, 2.678, 6.182], [3.324, 10.228, 9.725], [9.969, 7.248, 9.582], [0.043, 5.936, 7.159], [3.229, 6.953, 7.58], [3.982, 4.42, 2.525], [10.633, 6.927, 4.497], [7.197, 6.856, 8.325], [5.958, 10.05, 0.048], [1.403, 5.437, 2.732], [5.348, 5.161, 6.796]], "O": [[6.0, 3.928, 1.08], [4.848, 1.843, 10.025], [0.505, 3.392, 8.931], [5.616, 1.829, 2.579], [3.271, 7.228, 3.156], [10.242, 4.928, 0.596], [6.111, 4.059, 3.93], [8.043, 0.501, 1.427], [3.146, 5.573, 5.181], [9.864, 9.567, 3.233], [8.876, 10.265, 9.791], [1.72, 5.628, 9.639], [3.153, 9.689, 6.989], [0.011, 7.461, 1.576], [10.307, 4.337, 4.86], [7.63, 5.813, 0.291], [2.784, 4.366, 7.433], [6.305, 9.453, 2.792], [8.532, 3.163, 1.785], [8.347, 5.981, 5.685], [5.408, 0.111, 8.144], [4.151, 2.797, 5.78], [10.17, 1.823, 0.239], [10.309, 1.832, 4.03], [7.677, 2.154, 10.12], [2.373, 7.771, 10.567], [7.741, 8.249, 4.875], [9.209, 8.407, 7.247], [8.416, 0.452, 6.71], [1.634, 9.193, 3.229], [5.329, 6.88, 1.37], [2.687, 1.784, 7.917], [5.797, 8.341, 6.368], [7.87, 0.791, 4.196], [7.676, 8.396, 0.542], [1.906, 3.316, 1.036], [6.319, 4.367, 9.239], [1.986, 8.024, 5.359], [6.906, 2.529, 6.121], [8.667, 5.847, 2.815], [5.945, 0.069, 5.504], [1.039, 8.424, 7.788], [5.937, 6.862, 3.901], [3.659, 9.295, 1.615], [4.817, 6.14, 9.542], [10.555, 10.092, 5.567], [4.237, 9.303, 4.305], [1.9, 3.059, 3.685]], "Si": [[9.995, 5.754, 5.607], [3.728, 5.614, 6.66], [10.353, 7.416, 7.993], [5.375, 3.432, 2.607], [7.238, 1.023, 5.772], [2.559, 9.39, 0.295], [0.589, 2.978, 4.627], [2.299, 4.058, 2.435], [8.599, 1.965, 0.749], [2.841, 2.833, 6.64], [2.393, 8.209, 6.887], [3.239, 8.855, 3.169], [4.9, 0.271, 9.666], [6.018, 5.658, 8.282], [7.637, 9.994, 0.123]]}}, "structure_relaxed_by_dft": {"cubic_cell_side_angstrom": 10.644, "positions_angstrom": {"Al": [[0.428, 8.73, 4.58], [5.984, 8.708, 4.511], [5.71, 3.682, 5.631], [7.529, 7.674, 6.66], [10.444, 6.197, 2.814], [1.156, 4.868, 8.15], [5.781, 8.644, 1.268], [0.485, 3.424, 0.117], [9.596, 0.312, 4.298], [6.735, 0.524, 2.813], [6.133, 2.924, 10.159], [0.765, 2.061, 7.816], [4.636, 6.134, 2.917], [10.535, 0.182, 10.073], [0.546, 6.571, 0.102], [2.37, 0.058, 8.266], [8.602, 4.837, 1.355], [9.81, 10.143, 7.171], [1.974, 6.428, 4.214], [7.677, 6.602, 4.122], [5.008, 9.867, 6.741], [8.188, 7.145, 9.884], [0.301, 9.146, 1.96], [5.88, 5.554, 0.26], [3.148, 6.697, 9.415]], "N": [[0.447, 0.355, 8.313], [1.006, 10.0, 0.573], [1.211, 2.702, 6.191], [3.322, 10.23, 9.726], [9.971, 7.258, 9.585], [0.049, 5.94, 7.158], [3.233, 6.954, 7.588], [3.981, 4.419, 2.533], [10.634, 6.93, 4.495], [7.209, 6.852, 8.321], [5.955, 10.051, 0.037], [1.406, 5.441, 2.738], [5.353, 5.164, 6.789]], "O": [[6.002, 3.934, 1.078], [4.837, 1.852, 10.03], [0.52, 3.39, 8.943], [5.619, 1.828, 2.574], [3.273, 7.226, 3.16], [10.241, 4.921, 0.607], [6.126, 4.064, 3.925], [8.037, 0.492, 1.424], [3.128, 5.564, 5.197], [9.873, 9.579, 3.244], [8.878, 10.268, 9.788], [1.711, 5.642, 9.643], [3.158, 9.688, 6.984], [0.012, 7.46, 1.58], [10.302, 4.341, 4.862], [7.638, 5.811, 0.286], [2.797, 4.365, 7.457], [6.296, 9.452, 2.793], [8.523, 3.156, 1.792], [8.346, 5.986, 5.688], [5.394, 0.122, 8.136], [4.157, 2.807, 5.777], [10.165, 1.823, 0.242], [10.29, 1.835, 4.072], [7.666, 2.146, 10.124], [2.387, 7.775, 10.58], [7.739, 8.245, 4.867], [9.209, 8.409, 7.241], [8.443, 0.459, 6.674], [1.639, 9.187, 3.226], [5.328, 6.882, 1.362], [2.682, 1.773, 7.91], [5.808, 8.349, 6.372], [7.865, 0.795, 4.182], [7.671, 8.393, 0.54], [1.906, 3.308, 1.037], [6.317, 4.366, 9.236], [1.991, 8.011, 5.357], [6.916, 2.54, 6.121], [8.663, 5.843, 2.818], [5.952, 0.071, 5.499], [1.041, 8.429, 7.785], [5.928, 6.859, 3.899], [3.675, 9.297, 1.618], [4.819, 6.139, 9.54], [10.579, 10.09, 5.576], [4.239, 9.298, 4.322], [1.884, 3.05, 3.676]], "Si": [[9.999, 5.763, 5.604], [3.73, 5.612, 6.671], [10.353, 7.418, 7.994], [5.377, 3.434, 2.606], [7.243, 1.032, 5.758], [2.562, 9.396, 0.299], [0.585, 2.984, 4.64], [2.297, 4.06, 2.437], [8.594, 1.959, 0.752], [2.849, 2.838, 6.646], [2.398, 8.206, 6.886], [3.245, 8.858, 3.174], [4.894, 0.278, 9.667], [6.029, 5.659, 8.273], [7.632, 9.99, 0.111]]}}, "run_times": ["melt and quench on the learned potential PET-MAD-S 1.6 (with VASP's single points, to correct its pressure), 6 runs (98 to 103 atoms): 5,021 to 9,996 s each on 4 vCPUs (AMD EPYC).", "r²SCAN+rVV10 relaxation in VASP, 6 runs (98 to 103 atoms): 183 to 346 s each on 16 vCPUs (AMD EPYC, Intel Xeon).", "r²SCAN response to a field in VASP, 4 runs (98 to 103 atoms): 416 to 897 s each on 16 vCPUs (AMD EPYC, Intel Xeon).", "r²SCAN+rVV10 force constants in VASP, 4 runs (98 to 103 atoms): 334 to 507 s each on 16 vCPUs (AMD EPYC, Intel Xeon).", "r²SCAN+rVV10 elastic constants in VASP, 6 runs (98 to 103 atoms): 583 to 1,177 s each on 16 vCPUs (AMD EPYC, Intel Xeon).", "HSE06 levels in VASP, 4 runs (98 to 103 atoms): 84 to 141 s each on 16 vCPUs (AMD EPYC, Intel Xeon).", "r²SCAN optical spectrum in VASP, 4 runs (98 to 103 atoms): 272 to 474 s each on 16 vCPUs (AMD EPYC, Intel Xeon)."]}